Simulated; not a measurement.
{"formula": "PtAlO2", "space_group": "R-3m", "property": "Bader charges", "method": {"name": "r²SCAN, with Bader's analysis of the density", "program": "our DFT code", "known_error": "In our tests on over 100 crystals, our DFT code's and VASP's mean charges of an element differed by 0.01 e in the median, and by about 0.3 e at most, in perchlorates, where our DFT code's match a calculation with all the electrons."}, "notes": ["A Bader charge is not an oxidation state: in a salt it's usually smaller, and in an alloy it also counts how the atoms share the space.", "Our own script averages the atoms' charges, and gives any maximum of the density on a bond between two like atoms of a non-metal or metalloid to those atoms.", "Electrons between the atoms, as in an electride, count as an atom's unless the density has a maximum there.", "The values leave out spin–orbit coupling."], "structure": {"cell": {"a": 2.825, "c": 18.002}, "sites": [["Pt", "3a", 0, 0, 0], ["Al", "3b", 0, 0, 0.5], ["O", "6c", 0, 0, 0.1134]], "relaxed_in": "r²SCAN", "starting_structure": "a calculated one from the Alexandria database"}, "values": {"mean_charges_e": {"Pt": 0.44, "Al": 2.59, "O": -1.51}, "mean_basin_volumes_Å3": {"Pt": 16.6, "Al": 3.1, "O": 10.9}}, "ground_state": {"method": "r²SCAN", "program": "our DFT code", "energy_above_hull_meV_per_atom": 0, "magnetic_order": "none"}, "run_times": {"this_property": ["Our DFT code, r²SCAN single point with Bader charges (4 atoms, 5,776 k-points): 16 s on 4 vCPUs (AMD EPYC)."]}}